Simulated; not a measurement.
{"formula": "U3Si2C2", "space_group": "I4/mmm", "property": "electric field gradients and quadrupole couplings", "method": {"name": "r²SCAN", "program": "dft", "known_error": "In our tests on 74 crystals, none a known magnet or with a U, 83 quadrupole couplings lay typically 10% from the measured ones, but small ones can be far off, and in four salts with nearly degenerate d orbitals Fe's Mössbauer splittings were mostly 1.6 to 3 times too large."}, "notes": ["The gradients are for atoms at rest. Vzz is the tensor's principal value of largest size. A site's number counts its element's sites in the structure's order.", "Spin–orbit coupling is left out, which can move the gradients at and beside U. In our tests it moved some heavy elements' by next to nothing, and Bi's in Bi₂Se₃ by over half.", "The gradients are those of the magnetic state, whose order, uneven filling of the orbitals or slight distortion can give a site a gradient or an asymmetry that the structure's symmetry forbids. Where it makes a site's atoms differ, the largest is given.", "The remaining notes are on the crystal's structure and ground state.", "A partly filled 5f shell has several states in r²SCAN, and a calculation can end in one that is up to 0.1 eV per atom above the lowest, with another gap and another ranking of the magnetic orders. In our tests, r²SCAN's volumes for metals with moments on uranium ran from 4% too small to 7% too large. In our tests against measurement, r²SCAN bound uranium's carbides too weakly, by 0.05 to 0.3 eV per atom, and most where they have least carbon.", "DFT can miss strong correlation in the 5f bands of uranium, so the real states at the Fermi level may be quite different.", "r²SCAN can give a metal moments that are too large, or that the real one lacks, and can choose the wrong order."], "caution": "Some of these results are doubtful; see the notes after them.", "structure": {"cell": {"a": 3.637, "c": 18.007}, "sites": [["U", "2a", 0, 0, 0], ["U", "4e", 0, 0, 0.1793], ["Si", "4e", 0, 0, 0.41], ["C", "4e", 0, 0, 0.3049]], "relaxed_in": "r²SCAN", "starting_structure": "a calculated one from the Materials Project"}, "values": {"sites": {"U1": {"Vzz_1e21_V_per_m2": null}, "U2": {"Vzz_1e21_V_per_m2": null}, "Si": {"Vzz_1e21_V_per_m2": 1.02, "asymmetry": 0.55}, "C": {"Vzz_1e21_V_per_m2": 0.26, "asymmetry": 0.91, "Vzz_axis": "along c (towards a neighbouring Si)"}}}, "ground_state": {"method": "r²SCAN", "program": "dft", "energy_above_hull_meV_per_atom": 0, "magnetic_order": "ferrimagnetic"}, "notes_on_the_results": {"notes": ["In 10²¹ V/m², Vzz comes out as +32.9 (asymmetry 0.11) at U1 and +43.8 (asymmetry 0.07) at U2. That isn't given as a value, since the f shell may be partly filled, and this calculation can't be relied on for which of its orbitals are filled.", "By Löwdin's projections, C's p orbital along the axis of Vzz holds 1.06 electrons, and the two across it 1.10 each on average. These counts move charge from anions to cations, so they compare only between sites with like neighbours, and to about 0.03 electron. In our tests an imbalance of under 0.2 electron followed the gradient poorly.", "At Si, a coarser mesh of k-points may change the gradient by up to a quarter, or by 0.04 × 10²¹ V/m² where it is small.", "Where the asymmetry is near 1, Vzz's sign and axis say little.", "The remaining notes are on the crystal's structure and ground state.", "The ground state's moments on uranium are the spins alone, without the orbital moments that spin–orbit coupling brings. The real moments on uranium, and their order, may be quite different, and in many such metals they vanish.", "A distortion to a lower symmetry strains the crystal by up to 2.0%, which is averaged out in the structure that is given.", "Spin–orbit coupling takes the ground state's density of states at the Fermi level from 0.55 to 0.71 per eV per atom. So large a change may come from a sharp peak, and is then unreliable."]}, "run_times": {"this_property": ["r²SCAN single point with electric field gradients, 2 runs (14 atoms, spin-polarised): 90 s (392 k-points) and 3.2 min (864 k-points) on 16 vCPUs (AMD EPYC).", "r²SCAN single point (14 atoms, 392 k-points, spin-polarised): 84 s on 16 vCPUs (AMD EPYC).", "Together these used 98 vCPU-minutes."]}}